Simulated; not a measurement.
{"formula": "MgCdO2", "space_group": "R3m", "property": "elastic stiffness", "method": {"name": "r²SCAN, from the stresses under strains of about 1% with the atoms relaxed, at 0 K", "program": "dft", "known_error": "In our tests of r²SCAN on semiconductors and insulators without moments, the bulk modulus was typically 6% from the measured one (167 crystals), and the shear modulus 4%, mostly too high (57)."}, "notes": ["The constants are the independent ones, in Voigt's notation, with x along a and y in the plane of a and b.", "The first three moduli are a polycrystal's, as Hill's means of Reuss's and Voigt's bounds, and they give the sound speeds and the Debye temperature. The hydrostatic bulk modulus is a single crystal's, in the limit of zero pressure. The minimum conductivity is Cahill's estimate of what vibrations alone would carry in the same solid fully disordered, at high temperature, and isn't the crystal's.", "An elastically stable crystal can still have unstable vibrations.", "The remaining notes are on the crystal's structure and ground state.", "The gap of an oxide of Zn, Cd, In or tetravalent Sn in r²SCAN is often half the real one."], "caution": "Some of these results are doubtful; see the notes after them.", "values": {"bulk_modulus_GPa": 111, "shear_modulus_GPa": 29.9, "young_modulus_GPa": 82.4, "poisson_ratio": 0.38, "elastically_stable": true, "elastic_constants_GPa": {"C11": 155, "C12": 79.2, "C13": 80.9, "C33": 220, "C44": 22.8, "C14": -15.2}, "density_g_per_cm3": 5.02, "hydrostatic_bulk_modulus_GPa": 110, "bulk_modulus_bounds_GPa": [110, 112], "shear_modulus_bounds_GPa": [23.9, 36.0], "universal_anisotropy_index": 2.6, "bulk_over_shear_modulus": 3.71, "young_moduli_along_x_y_z_GPa": [84.4, 84.4, 164], "linear_compressibilities_along_x_y_z_per_TPa": [3.62, 3.62, 1.89], "longitudinal_sound_speed_km_per_s": 5.48, "transverse_sound_speed_km_per_s": 2.44, "mean_sound_speed_km_per_s": 2.76, "debye_temperature_K": 341, "minimum_lattice_thermal_conductivity_W_per_m_K": 1.0}, "structure": {"cell": {"a": 3.37, "c": 17.02}, "sites": [["Mg", "3a", 0, 0, 0], ["Cd", "3a", 0, 0, 0.4965], ["O", "3a", 0, 0, 0.3676], ["O", "3a", 0, 0, 0.8858]], "relaxed_in": "r²SCAN", "starting_structure": "a calculated one from the Alexandria database"}, "ground_state": {"method": "r²SCAN", "program": "dft", "energy_above_hull_meV_per_atom": 153, "magnetic_order": "none"}, "notes_on_the_results": {"notes": ["The crystal is so anisotropic that its polycrystal's shear modulus, and what follows from that, is only a rough guide.", "The remaining notes are on the crystal's structure and ground state.", "Another structure of this formula, one from OQMD in space group R-3m, lies 95 meV per atom below the crystal."]}, "run_times": {"this_property": ["r²SCAN relaxation in a fixed cell for the elastic constants, 5 runs (4 atoms, 432 k-points): from 10 s (2 steps) to 29 s (4 steps) on 4 vCPUs (Intel Xeon), summing to 1.9 min."]}}